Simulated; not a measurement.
{"material": "amorphous SiO₂/largely crystalline HfO₂ with an oxide layer of 75% Li and 25% Dy", "family": "dipole layers between amorphous silica and largely crystalline hafnia", "design": {"dopant": "Li", "codopant": "Dy", "share": 25}, "added_cations_1e14_per_cm2": {"Dy": 1.81, "Li": 5.44}, "method": "Learned potentials made this structure. NEP89 quenched the two films, and PET-MAD relaxed them, and then, with every mass set to 25 u, melted the middle of the stack at 5000 K, held it at 3200 K for 4.5 ps, cooled it to 1400 K in 9 ps and then to 100 K, and relaxed it. r²SCAN in our DFT code at 500 eV (PAW, Γ point, dipole correction) then relaxed it for up to 12 steps, towards 0.12 eV/Å. Atoms tagged 0 stayed where the potentials put them, and those tagged 2 moved as one body. The undoped stacks' and crystalline oxides' values were calculated beforehand in our DFT code, with the same PAW files. A threshold shift is the vacuum step of a blank, which is the same stack with a layer of HfO₂, less this stack's. The learned potential is poor for open 4f shells, so it melted Y in place of Dy, and only the DFT relaxation tells the two apart. There Dy is trivalent, with its 4f electrons held in the core, so their levels are left out of the gap.", "check_against_measurements": "This method missed its check: for six elements, differences between mean shifts were 0.32 V off, where 0.25 was allowed and predicting no change gives 0.44. That supports a large change's direction, and not its size. The other quantities are unchecked. Measured with Dy alone, in other stacks: about −0.25 V from a 1 nm cap, of which an unknown share reached the interface (Van Elshocht et al., Journal of Vacuum Science and Technology B 27, 209, 2009). No measured shift was compared for Li.", "limits": "There is no silicon channel, gate metal or fixed charge, and the layer was put at the interface by hand. The potentials have no explicit long-range electrostatics. PET-MAD's energies favour large dipoles more than r²SCAN's do, so it probably exaggerates differences between layers. The slab's free faces can set its gap. The melt's height is fixed by an assumed volume for each oxide, which the added thickness mostly repeats.", "note": "This is one small glass. Its step scatters from glass to glass by 0.6 to 1.2 V, depending on the layer, so only the mean of many is a prediction. A state's shares are as our DFT code divides it among the atoms, and another division would give other shares.", "caution": "Some of these results are doubtful; see the notes after them.", "zero_of_the_shifts": "The blank only adds HfO₂ to HfO₂, which should shift nothing, yet its vacuum step lies 0.26 ± 0.05 V from that of the stack with no layer, for an unknown cause. So the zero of these shifts is unsure by about that much, and those from the blank were mostly more negative than the measured ones.", "threshold_shift_of_all_cells_V": {"mean": -0.707, "standard_error": 0.075, "cells": 128, "mean_from_the_stack_with_no_layer": -0.443}, "r2SCAN": {"vacuum_step_hafnia_less_silica_eV": -1.221, "slab_gap_eV": 3.728, "highest_filled_state_shares": {"O": 0.91, "Si": 0.01, "Hf": 0.05, "Li": 0.02, "Dy": 0.01}, "lowest_empty_state_shares": {"O": 0.4, "Si": 0.0, "Hf": 0.6, "Li": 0.0, "Dy": 0.0}, "threshold_shift_V": -0.372, "largest_force_left_eV_per_angstrom": 0.08, "dopants": {"Dy": {"effective_coordination_number": 6.25, "oxygen_bond_angstrom": 2.322, "share_of_its_oxygens_on_Si": 0.25, "share_of_its_oxygens_on_Hf": 0.83}, "Li": {"effective_coordination_number": 3.09, "oxygen_bond_angstrom": 1.953, "share_of_its_oxygens_on_Si": 0.69, "share_of_its_oxygens_on_Hf": 0.5}}, "Si_O_Si_bridges": 41, "oxygens_on_one_Si": 14, "O_O_bonds": 0}, "structure_from_the_learned_potentials": {"cell_angstrom": [10.5, 10.5, 27.0], "elements": "O O O Si O Si O Si O O O Si Si O Si O Si O O Si O O O Si Si O O O Si Si O Si O Si O Si O Si O Si O O Si O Si O O O O Si O O O O O O O O O O Si O Si O Si O O O O O Si O O O O O Hf O Hf Hf Hf Hf O O O O Hf O O Hf O O Hf O O Hf O O Hf O O O Hf O O O O Hf O Hf Hf O O O Hf O Hf O Hf O Hf O O Hf O O O O O O O O O O Hf Hf O Hf O Hf O O Hf O Li O Li O Dy Dy O O Li O Li Li O Li", "tags": "00010110010111000001011011011100011010101001101101001010110000110101000111112111221121212222221222112111212122122211121211122221211211212212211211111111111111", "positions_angstrom": [[5.747, 2.725, 7.358], [1.735, 3.892, 5.389], [0.318, 4.396, 7.536], [6.225, 3.093, 8.891], [6.294, 5.914, 7.218], [7.296, 1.418, 11.099], [0.361, 2.884, 9.8], [0.259, 4.372, 5.908], [9.318, 0.576, 5.128], [3.168, 8.146, 9.564], [5.131, 6.697, 5.122], [8.994, 4.304, 15.042], [0.668, 4.375, 9.14], [3.101, 1.607, 15.534], [8.843, 1.992, 5.788], [10.344, 5.91, 5.505], [7.461, 5.685, 8.32], [9.013, 8.357, 5.768], [1.593, 8.544, 7.492], [6.093, 9.172, 11.251], [6.5, 4.325, 5.167], [5.604, 9.017, 9.68], [1.64, 9.76, 10.547], [5.953, 2.95, 5.769], [1.665, 8.633, 9.302], [7.25, 5.105, 11.801], [3.918, 0.04, 8.354], [5.204, 0.576, 14.48], [0.076, 6.553, 10.811], [4.314, 8.939, 8.72], [9.634, 3.344, 5.298], [9.035, 6.769, 5.97], [1.346, 0.962, 8.16], [3.599, 0.408, 14.57], [6.419, 2.127, 12.234], [6.416, 5.857, 5.589], [9.16, 7.046, 11.547], [2.049, 9.017, 6.009], [6.84, 1.75, 9.582], [10.226, 0.905, 8.191], [7.406, 6.654, 9.601], [4.352, 7.884, 7.461], [3.193, 3.701, 6.117], [0.374, 7.691, 9.616], [7.602, 6.511, 11.24], [0.735, 9.336, 5.152], [5.133, 9.447, 12.461], [5.173, 3.8, 9.825], [9.304, 1.963, 7.357], [10.225, 1.761, 10.762], [8.743, 6.346, 7.542], [9.842, 10.011, 7.464], [9.445, 5.536, 14.113], [4.4, 3.028, 5.204], [10.049, 5.266, 9.983], [3.531, 5.275, 6.598], [7.34, 10.285, 11.204], [2.709, 0.122, 13.197], [7.236, 1.981, 5.453], [2.794, 10.474, 6.116], [9.833, 9.723, 5.864], [7.792, 6.409, 5.014], [1.471, 10.254, 12.149], [0.68, 1.191, 11.925], [3.943, 6.858, 6.224], [9.79, 0.596, 9.7], [7.516, 4.09, 8.637], [1.018, 6.578, 12.079], [2.828, 7.73, 5.411], [3.059, 2.506, 7.24], [2.815, 0.906, 7.469], [6.783, 7.783, 11.8], [6.279, 7.15, 15.417], [6.991, 2.097, 16.573], [7.669, 4.727, 15.992], [1.619, 5.851, 17.854], [0.237, 5.699, 21.556], [2.058, 4.996, 9.442], [5.355, 5.324, 15.368], [0.313, 10.414, 18.159], [1.988, 8.363, 20.451], [7.236, 5.7, 21.556], [8.484, 3.104, 14.114], [3.614, 7.178, 16.897], [7.238, 6.952, 19.972], [4.892, 0.508, 17.644], [8.986, 8.363, 20.454], [5.313, 3.063, 18.396], [7.235, 4.228, 20.168], [5.484, 3.112, 20.458], [0.236, 9.478, 20.168], [8.985, 4.552, 21.983], [7.238, 0.447, 21.562], [7.234, 1.701, 19.98], [9.505, 5.993, 17.456], [0.237, 0.446, 21.562], [5.491, 9.8, 21.983], [1.987, 4.55, 21.985], [0.172, 4.357, 17.762], [3.853, 4.258, 16.513], [7.239, 9.481, 20.164], [5.432, 8.492, 18.381], [7.082, 3.826, 17.698], [3.94, 6.186, 14.221], [5.482, 1.744, 21.934], [9.053, 0.719, 17.941], [1.985, 6.992, 21.923], [0.312, 7.486, 17.419], [5.486, 6.995, 21.925], [3.735, 5.699, 21.554], [3.562, 2.117, 17.416], [3.733, 4.226, 20.165], [8.984, 9.798, 21.986], [8.988, 1.742, 21.934], [2.926, 7.514, 15.104], [9.224, 8.432, 18.382], [7.085, 0.491, 17.774], [1.984, 1.74, 21.936], [3.728, 9.358, 17.711], [5.484, 4.554, 21.98], [10.228, 7.3, 13.627], [5.818, 5.537, 17.638], [3.477, 9.463, 15.516], [1.984, 3.109, 20.46], [0.236, 6.951, 19.97], [3.737, 6.952, 19.97], [1.989, 9.797, 21.981], [8.742, 8.397, 14.187], [8.989, 6.993, 21.928], [8.939, 3.46, 18.41], [1.858, 8.583, 18.391], [0.236, 1.699, 19.978], [2.091, 3.36, 18.319], [0.984, 7.156, 15.307], [8.984, 3.111, 20.459], [3.588, 5.386, 18.072], [3.734, 1.7, 19.978], [5.489, 8.363, 20.451], [2.265, 0.556, 17.901], [3.739, 0.447, 21.561], [3.741, 9.479, 20.167], [10.262, 3.798, 15.956], [6.752, 1.996, 14.282], [0.236, 4.226, 20.168], [8.434, 3.843, 12.39], [7.892, 0.365, 14.184], [9.005, 9.851, 15.619], [8.782, 2.139, 11.394], [6.582, 9.064, 14.258], [7.211, 7.4, 17.414], [7.244, 9.505, 16.552], [5.706, 3.772, 14.302], [5.764, 3.934, 11.755], [0.198, 9.383, 16.519], [9.219, 10.046, 13.165], [3.761, 4.804, 9.447], [0.522, 9.21, 12.925], [9.238, 8.095, 8.602]]}, "structure_after_r2SCAN": {"cell_angstrom": [10.5, 10.5, 27.0], "elements": "O O O Si O Si O Si O O O Si Si O Si O Si O O Si O O O Si Si O O O Si Si O Si O Si O Si O Si O Si O O Si O Si O O O O Si O O O O O O O O O O Si O Si O Si O O O O O Si O O O O O Hf O Hf Hf Hf Hf O O O O Hf O O Hf O O Hf O O Hf O O Hf O O O Hf O O O O Hf O Hf Hf O O O Hf O Hf O Hf O Hf O O Hf O O O O O O O O O O Hf Hf O Hf O Hf O O Hf O Li O Li O Dy Dy O O Li O Li Li O Li", "tags": "00010110010111000001011011011100011010101001101101001010110000110101000111112111221121212222221222112111212122122211121211122221211211212212211211111111111111", "positions_angstrom": [[5.747, 2.725, 7.358], [1.735, 3.892, 5.389], [0.318, 4.396, 7.536], [6.168, 3.154, 8.869], [6.294, 5.914, 7.218], [7.116, 1.482, 11.037], [0.251, 2.923, 9.761], [0.259, 4.372, 5.908], [9.318, 0.576, 5.128], [3.13, 8.205, 9.572], [5.131, 6.697, 5.122], [8.446, 4.5, 14.82], [0.585, 4.419, 9.15], [2.614, 1.802, 15.219], [8.843, 1.992, 5.788], [10.344, 5.91, 5.505], [7.461, 5.685, 8.32], [9.013, 8.357, 5.768], [1.593, 8.544, 7.492], [5.989, 9.27, 11.102], [6.5, 4.325, 5.167], [5.646, 9.042, 9.523], [1.455, 9.788, 10.427], [5.953, 2.95, 5.769], [1.607, 8.618, 9.25], [7.013, 5.201, 11.684], [3.918, 0.04, 8.354], [4.779, 0.705, 14.295], [-0.065, 6.596, 10.773], [4.282, 8.952, 8.69], [9.634, 3.344, 5.298], [9.035, 6.769, 5.97], [1.346, 0.962, 8.16], [3.184, 0.562, 14.372], [6.125, 2.19, 12.058], [6.416, 5.857, 5.589], [8.961, 7.154, 11.381], [2.049, 9.017, 6.009], [6.704, 1.761, 9.509], [10.226, 0.905, 8.191], [7.283, 6.733, 9.514], [4.352, 7.884, 7.461], [3.193, 3.701, 6.117], [0.314, 7.671, 9.55], [7.395, 6.605, 11.147], [0.735, 9.336, 5.152], [4.902, 9.626, 12.164], [5.103, 3.92, 9.732], [9.304, 1.963, 7.357], [10.026, 1.845, 10.698], [8.743, 6.346, 7.542], [9.842, 10.011, 7.464], [8.899, 5.723, 13.887], [4.4, 3.028, 5.204], [9.924, 5.285, 9.968], [3.531, 5.275, 6.598], [7.264, 10.351, 11.171], [2.442, 0.116, 12.981], [7.236, 1.981, 5.453], [2.794, 10.474, 6.116], [9.833, 9.723, 5.864], [7.792, 6.409, 5.014], [1.181, 10.289, 11.991], [0.454, 1.255, 11.856], [3.943, 6.858, 6.224], [9.664, 0.645, 9.661], [7.516, 4.09, 8.637], [0.768, 6.661, 12.111], [2.828, 7.73, 5.411], [3.059, 2.506, 7.24], [2.815, 0.906, 7.469], [6.572, 7.868, 11.723], [5.758, 7.3, 15.116], [6.343, 2.274, 16.345], [7.089, 4.89, 15.727], [0.99, 6.094, 17.614], [-0.434, 5.956, 21.239], [1.948, 5.066, 9.517], [4.776, 5.501, 15.019], [-0.338, 10.648, 17.84], [1.317, 8.62, 20.134], [6.565, 5.957, 21.239], [8.003, 3.267, 13.912], [2.988, 7.386, 16.563], [6.566, 7.209, 19.655], [4.252, 0.739, 17.398], [8.315, 8.62, 20.137], [4.608, 3.339, 18.087], [6.563, 4.485, 19.851], [4.812, 3.369, 20.141], [-0.436, 9.735, 19.851], [8.314, 4.809, 21.666], [6.566, 0.704, 21.245], [6.563, 1.958, 19.663], [8.871, 6.241, 17.153], [-0.435, 0.704, 21.245], [4.82, 10.057, 21.666], [1.315, 4.807, 21.668], [-0.452, 4.613, 17.518], [3.215, 4.503, 16.153], [6.568, 9.738, 19.848], [4.806, 8.718, 18.072], [6.433, 4.019, 17.404], [3.415, 6.433, 13.893], [4.81, 2.001, 21.617], [8.392, 0.934, 17.636], [1.313, 7.249, 21.606], [-0.3, 7.713, 17.126], [4.815, 7.252, 21.608], [3.064, 5.956, 21.237], [2.923, 2.336, 17.128], [3.062, 4.483, 19.848], [8.313, 10.056, 21.669], [8.316, 1.999, 21.617], [2.369, 7.747, 14.748], [8.592, 8.687, 18.076], [6.428, 0.625, 17.526], [1.312, 1.997, 21.619], [3.094, 9.57, 17.437], [4.812, 4.811, 21.663], [9.755, 7.461, 13.467], [5.197, 5.746, 17.307], [2.971, 9.658, 15.314], [1.313, 3.366, 20.144], [-0.435, 7.208, 19.653], [3.065, 7.209, 19.653], [1.317, 10.054, 21.664], [8.298, 8.594, 14.001], [8.317, 7.25, 21.611], [8.288, 3.705, 18.11], [1.212, 8.828, 18.091], [-0.435, 1.956, 19.662], [1.441, 3.592, 18.005], [0.47, 7.325, 15.124], [8.313, 3.369, 20.142], [2.967, 5.612, 17.722], [3.062, 1.958, 19.661], [4.818, 8.62, 20.134], [1.618, 0.796, 17.577], [3.067, 0.704, 21.244], [3.07, 9.736, 19.85], [9.722, 4.02, 15.722], [6.295, 2.152, 14.111], [-0.435, 4.484, 19.851], [8.226, 3.965, 12.214], [7.465, 0.559, 14.026], [8.43, 10.099, 15.427], [8.582, 2.24, 11.314], [6.141, 9.221, 14.044], [6.616, 7.567, 17.131], [6.625, 9.67, 16.29], [5.204, 3.955, 13.954], [5.489, 4.033, 11.727], [-0.404, 9.613, 16.213], [8.82, 10.216, 13.016], [3.671, 4.925, 9.42], [0.19, 9.29, 12.769], [9.109, 8.164, 8.634]]}, "notes_on_the_results": {"known_limit": "Where our DFT code holds a lanthanide's 4f shell in the core, it uses pslibrary's PAW files with an added f projector. That projector was set by agreement with VASP, so a repeat in VASP isn't wholly independent. "}, "run_times": ["melt and quench of 2 cells with the learned potential PET-MAD, 64 runs (158 atoms): 2,567 to 4,824 s each on 4 vCPUs (AMD EPYC, Intel Xeon).", "r²SCAN relaxation in our DFT code, 128 runs (158 atoms): 110 to 700 s each on 16 vCPUs (AMD EPYC, Intel Xeon).", "HSE06 single point in our DFT code, 4 runs (158 atoms): 462 to 659 s each on 16 vCPUs (AMD EPYC)."]}